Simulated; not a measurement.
{"formula": "LiAcOsH6", "space_group": "P-6m2", "property": "band gap", "method": {"name": "HSE06, without phonons or spin–orbit coupling, but for the values that name the coupling", "program": "dft", "known_error": "In our tests on 13 compounds of Ru, Rh or Os without moments, to which it gave under 2.3 eV, HSE06's gap was always wider than the measured one, by 0.35 eV on average."}, "notes": ["The change that spin–orbit coupling makes to the gap is from HSE06 made self-consistent with it."], "values": {"band_gap_eV": 0.9, "gap_type": "indirect", "valence_top_at": "M", "conduction_bottom_at": "H", "least_direct_gap_eV": 1.34, "least_direct_gap_at": "H", "band_gap_with_spin_orbit_eV": 0.51, "least_direct_gap_with_spin_orbit_eV": 1.22}, "structure": {"cell": {"a": 4.847, "c": 4.582}, "sites": [["Li", "1a", 0, 0, 0], ["Ac", "1d", "1/3", "2/3", 0.5], ["Os", "1e", "2/3", "1/3", 0], ["H", "6n", 0.8158, 0.1842, 0.2473]], "relaxed_in": "r²SCAN", "starting_structure": "a calculated one from the Alexandria database"}, "ground_state": {"method": "r²SCAN", "program": "dft", "energy_above_hull_meV_per_atom": 66, "band_gap_eV": 0.23, "band_gap_with_spin_orbit_eV": 0.0, "magnetic_order": "none"}, "notes_on_the_results": {"notes": ["The remaining notes are on the crystal's structure and ground state.", "Spin–orbit coupling takes the ground state's density of states at the Fermi level from 0.00 to 0.04 per eV per atom."]}, "run_times": {"this_property": ["HSE06 single point with band energies, 2 runs (9 atoms): 13 s (4×4×4 k-mesh, bands at 2 k-points) and 22 s (6×6×6 k-mesh, bands at 1 k-point) on 16 vCPUs (Intel Xeon).", "HSE06 single point (9 atoms, 6×6×6 k-mesh): 26 s on 16 vCPUs (Intel Xeon).", "HSE06+SOC single point with band energies (9 atoms, 4×4×4 k-mesh, bands at 2 k-points): 4.7 min on 16 vCPUs (Intel Xeon).", "Together these used 92 vCPU-minutes."]}}